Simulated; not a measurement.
{"formula": "Zn2GeO4", "space_group": "R-3", "property": "the band gap in LAK, TASK, mTASK or HLE17, semilocal stand-ins for a hybrid", "method": {"name": "a meta-GGA made for gaps, starting from the crystal as relaxed in r²SCAN", "program": "VASP 6.6.1", "settings": {"functional": "LAK"}, "run_in": "LAK", "in_general": "Each meta-GGA is self-consistent on the ground state's structure and magnetic order, without spin–orbit coupling. Against measured gaps, our mean signed errors for s–p semiconductors and for insulators over 4.5 eV were: TASK +0.1 and −0.5 eV, mTASK +0.4 and +0.5, LAK −0.2 and −2.4, HLE17 −0.3 and −1.7, and r²SCAN −0.6 and −2.5. All were low for oxides with empty d shells, and TASK averaged −0.7 in oxides and fluorides. VASP gives the levels, and our own scripts find the band edges. Any check in GPAW calls Libxc through a wrapper of our own for LAK and HLE17, and makes some of its PAW files afresh."}, "values": {"band_gap_in_LAK_in_eV": 2.79, "excess_of_the_least_direct_gap_over_the_band_gap_in_LAK_in_eV": 0}, "structure": {"cell": {"a": 14.249, "c": 9.516}, "sites": [["Zn", "18f", 0.0215, 0.2117, 0.0843], ["Zn", "18f", 0.0243, 0.2152, 0.4172], ["Ge", "18f", 0.0196, 0.2143, 0.7498], ["O", "18f", 0.0027, 0.3279, 0.7485], ["O", "18f", 0.0842, 0.2088, 0.9037], ["O", "18f", 0.0877, 0.2106, 0.5976], ["O", "18f", 0.1015, 0.2142, 0.2501]], "relaxed_in": "r²SCAN", "starting_structure": "a measured one from the Crystallography Open Database"}, "notes_on_the_results": {"notes": ["Band gap in LAK, by VASP, on the structure that r²SCAN gave: 2.79 eV, direct, at Γ.", "Band gap in r²SCAN itself, by our DFT code in the ground state: 2.73 eV, direct, at Γ."]}, "run_times": {"this_calculation": ["VASP, LAK ground state and band-edge search (42 atoms, 3×3×3 k-mesh): 25 min on 16 vCPUs (AMD EPYC)."]}}